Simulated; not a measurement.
{"formula": "AgFeS2", "space_group": "I-42d", "property": "magnetic ordering temperature, exchange couplings and magnons", "method": {"name": "r²SCAN linear response, with a classical Monte Carlo", "program": "The DFT code and UppASD 6.0.2", "known_error": "On insulators it came within a fifth of the measured ordering temperature for 10 of 16 in our first test, but within a quarter for only 3 of 11 in a second, where it gave 0.5 to 5 times the measured one."}, "notes": ["The spins are turned slightly, with all the electrons free to relax, and the energy is mapped on E = −Σ J e·e over pairs of unit vectors, so a positive J favours parallel spins.", "The magnons are from linear spin-wave theory without anisotropy.", "The response is on a k-mesh of 216 points, with 92 empty bands and a smearing of 0.05 eV.", "The Curie–Weiss temperature is much rougher than an ordering temperature, and can have the wrong sign where couplings compete.", "A coupling's neighbours are the number of such pairs that an atom of its first site has, on average.", "With the same couplings, quantum spins S would have mean-field and Curie–Weiss temperatures (S + 1)/S times as large as these classical ones.", "For Cr, Mn, Fe and Ni, r²SCAN's couplings are about 1.1 to 1.7 times too strong (judging by Alaei et al., arXiv:2504.15764). Classical spins order too low, which partly hides that in the temperature.", "The remaining notes are on the crystal's structure and ground state.", "r²SCAN's large moments can open a gap in a chalcogenide or pnictide of Fe, Co or Ni that is really a metal, as FeSe is, though a real gap may also be over twice as wide.", "r²SCAN can choose the wrong magnetic order, or give one to a crystal that really has none."], "values": {"neel_temperature_K": 858, "mean_field_temperature_K": 1340, "curie_weiss_temperature_K": -1310, "model_keeps_the_order": true, "magnon_bandwidth_meV": 168, "fastest_magnon_speed_km_per_s": 68, "slowest_magnon_speed_km_per_s": 48, "mean_spins_with_what_they_induce_μB": {"Fe": 4.25}, "chief_couplings": [{"pair": "Fe–Fe", "distance_Å": 3.84, "neighbours": 4, "spins": "opposed", "J_meV": -84.2}, {"pair": "Fe–Fe", "distance_Å": 6.56, "neighbours": 8, "spins": "parallel", "J_meV": 1.0}, {"pair": "Fe–Fe", "distance_Å": 7.99, "neighbours": 4, "spins": "parallel", "J_meV": -1.8}]}, "structure": {"cell": {"a": 5.653, "c": 10.398}, "sites": [["Ag", "4a", 0, 0, 0], ["Fe", "4b", 0, 0, 0.5], ["S", "8d", 0.2947, 0.25, 0.125]], "relaxed_in": "r²SCAN", "starting_structure": "a measured one from the Crystallography Open Database"}, "ground_state": {"method": "r²SCAN", "program": "dft", "energy_above_hull_meV_per_atom": 0, "magnetic_order": "antiferromagnetic"}, "notes_on_the_results": {"notes": ["In this calculation it is an insulator.", "All of one atom's couplings add up to: Fe +346 meV. In such a sum each counts as positive where it favours this order. The model fades them out between 7 and 14 Å, and each sum is of the faded ones, though the chief couplings are given whole. In the model, parallel spins lie 343 meV per spin above this order, with the structure held.", "In the model this order is stable against every small turn, so no spiral, canting or other order lies lower."]}, "run_times": {"this_property": ["r²SCAN single point (8 atoms, 5×5×5 k-mesh, spin-polarised, light settings): 10 s on 4 vCPUs (AMD EPYC).", "r²SCAN single point with exchange couplings (8 atoms, 6×6×6 k-mesh, spin-polarised): 1.7 min on 16 vCPUs (AMD EPYC).", "UppASD, classical Heisenberg Monte Carlo temperature scan with the model's ground state and spin waves (2 spins and 130 couplings per cell, supercells of some thousands of spins): 15 s on 16 vCPUs (Intel Xeon).", "Together these used 32 vCPU-minutes."]}}